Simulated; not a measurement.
{"formula": "Ca6IrTe2", "space_group": "P-62m", "property": "orbital make-up of the electronic states", "method": {"name": "r²SCAN+rVV10, with Löwdin's projections of the states", "program": "our DFT code", "known_error": "In our tests on 61 crystals, our DFT code and VASP agreed within 0.05 eV on a centre and 1 point on a share nine times in ten, but another choice of orbitals often changes a share by 10 to 60% of itself, and typically moves a centre by 0.1 eV, or by 0.3 for an early metal's d and 0.7 for a metal's p."}, "notes": ["Our DFT code projects the states on free atoms' orbitals, made orthogonal by Löwdin's method, and our own script averages over energy, so counts and shares are approximate.", "A shell's centre is the mean energy of the middle 80% of its filled states, over all its element's atoms, and its marks are the means around their 10% and 90% points. Its count includes its share of the bonds, so a formally empty shell has one too.", "Energies are from the Fermi level, and states are counted down to −12 eV, or −17 for Te 5s and Te 5p. A shell may have gaps between its marks, so its centre is a mean and needn't be a level. Weight in a distant band can pull a mark far out, and the centre too.", "Densities of states are of both spins, and are converged to about 5%, except beside narrow peaks and in dips. Those at the Fermi level are averaged over about 0.1 eV, so beside a steep edge they take in its tail.", "The rest of the states lies in shells that aren't named, such as most elements' outer s, or in no orbital, as between the atoms. Most metals' empty p shells aren't projected on, so their neighbours' counts and shares take in part of that weight.", "The empty d shell of Ca is projected on for the shares, and not for the counts.", "The d shell of Ca is wide enough to take in part of the neighbours' states, so its weight at the Fermi level can be too high.", "These states are calculated without spin–orbit coupling, which would split Ir 5d and Te 5p."], "structure": {"cell": {"a": 8.255, "c": 4.473}, "sites": [["Ca", "3f", 0.3896, 0, 0], ["Ca", "3g", 0.7647, 0, 0.5], ["Ir", "1a", 0, 0, 0], ["Te", "2d", "1/3", "2/3", 0.5]], "relaxed_in": "r²SCAN+rVV10", "starting_structure": "a calculated one from the Alexandria database"}, "values": {"filled_shells": {"Ir 5d": {"electrons_per_atom": 8.7, "centre_eV": -1.93, "lower_mark_eV": -2.2, "upper_mark_eV": -1.8}, "Te 5s": {"electrons_per_atom": 1.9, "centre_eV": -12.51, "lower_mark_eV": -12.7, "upper_mark_eV": -11.0}, "Te 5p": {"electrons_per_atom": 5.3, "centre_eV": -4.2, "lower_mark_eV": -5.0, "upper_mark_eV": -3.0}}, "states_at_the_fermi_level_per_eV_per_atom": 0.27, "mean_states_per_eV_per_atom_in_ranges_from_the_fermi_level": {"−1.5 to 0 eV": 0.37, "−0.3 to 0 eV": 0.44, "0 to 0.3 eV": 0.38, "0 to 1.5 eV": 0.73}, "shares_at_the_fermi_level_percent": {"Ca 3d": 64, "Te 5p": 3, "Ir 5d": 2, "Te 5s": 1, "the rest": 31}, "states_at_the_fermi_level_per_eV_per_atom_of_its_element": {"Ca 3d": 0.25, "Ir 5d": 0.042, "Te 5s": 0.011, "Te 5p": 0.03}}, "ground_state": {"method": "r²SCAN+rVV10", "program": "our DFT code", "energy_above_hull_meV_per_atom": 87, "magnetic_order": "none"}, "notes_on_the_results": {"notes": ["Within 1.5 eV of the Fermi level the density of states, per eV and atom and averaged over about 0.1 eV, is highest (1.25) at the upper end of that range. Unaveraged, it is under 0.002, as in a gap or a very light band, from about −1.62 to −1.22 eV."]}, "run_times": {"this_property": ["Our DFT code, r²SCAN+rVV10 single point with density of states, 2 runs (9 atoms, 200 k-points, 1,215-point k-mesh for the density of states): 19 to 34 s each on 16 vCPUs (AMD EPYC).", "Of these, the runs added for the analysis of the shells (methods run: r²SCAN+rVV10) used 5.1 vCPU-minutes.", "Of these, the runs added for the analysis of the Fermi level (methods run: r²SCAN+rVV10) used 9.1 vCPU-minutes.", "A calculation may also rest on runs that weren't added for it."]}}